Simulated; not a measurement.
{"formula": "LiSrB9O15", "space_group": "R3c", "property": "band gap", "method": {"name": "HSE06, without phonons or spin–orbit coupling, but for the values that name the coupling", "program": "dft"}, "values": {"band_gap_eV": 7.46, "gap_type": "direct", "valence_top_at": "Γ", "conduction_bottom_at": "Γ", "least_direct_gap_eV": 7.46, "band_gap_with_spin_orbit_eV": 7.46}, "structure": {"cell": {"a": 10.623, "c": 17.6}, "sites": [["Li", "6a", 0, 0, 0.0001], ["Sr", "6a", 0, 0, 0.231], ["B", "18b", 0.062, 0.2685, 0.3957], ["B", "18b", 0.1072, 0.3357, 0.7892], ["B", "18b", 0.1251, 0.3954, 0.1828], ["O", "18b", 0.0005, 0.1722, 0.4565], ["O", "18b", 0.0113, 0.2587, 0.1767], ["O", "18b", 0.0845, 0.4054, 0.4033], ["O", "18b", 0.0993, 0.2255, 0.3314], ["O", "18b", 0.2114, 0.4435, 0.2448]], "relaxed_in": "r²SCAN", "starting_structure": "a measured one from the Crystallography Open Database"}, "ground_state": {"method": "r²SCAN", "program": "dft", "energy_above_hull_meV_per_atom": 1, "band_gap_eV": 6.23, "magnetic_order": "none"}, "notes_on_the_results": {"notes": ["Spin–orbit coupling doesn't change the gap in r²SCAN on this structure, and so is taken not to change HSE06's."], "on_the_method": {"known_error": "In our tests on 19 crystals other than halides to which it gave over 6 eV, HSE06 missed the measured gap, mostly an edge of absorption, by 0.65 eV on average, and was usually too narrow."}}, "run_times": {"this_property": ["HSE06 single point with band energies (52 atoms, 3×3×3 k-mesh, bands at 3 k-points): 1.8 min on 16 vCPUs (AMD EPYC).", "r²SCAN+SOC single point with band energies (52 atoms, 3×3×3 k-mesh, with a search for the band edges over many further k-points): 2.4 min on 16 vCPUs (AMD EPYC).", "Together these used 66 vCPU-minutes.", "Of these, the runs added for a study of the band edges with spin–orbit coupling (methods run: r²SCAN+SOC) used 38 vCPU-minutes.", "A calculation may also rest on runs that weren't added for it."]}}